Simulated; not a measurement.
{"material": "Ge/Zn₀.₈₇₅Cd₀.₁₂₅S₀.₁₈₇₅Se₀.₈₁₂₅ on Ge(110)", "family": "junctions between semiconductors of different families", "design": {"substrate": "Ge", "face": "110", "first": "Ge", "second": "Zn0.875Cd0.125S0.1875Se0.8125"}, "junction": "Ge/Zn₀.₈₇₅Cd₀.₁₂₅S₀.₁₈₇₅Se₀.₈₁₂₅ on Ge(110)", "substrate": "Ge", "face": "110", "method": "VASP. Each layer is strained to the substrate's lattice and relaxed in r²SCAN+rVV10. Its band edges are HSE06's, plus the shift that spin–orbit coupling gives the valence edge in r²SCAN. A superlattice of the two, relaxed in r²SCAN, lines them up. An alloy's conduction edge is the centre of its lowest unfolded valley. Its valence edge comes from the centre of its cell's three top levels, split again by the standard three-band formula, with its parents' calculated splitting under this strain and the cell's own strength of spin–orbit coupling.", "check_against_measurements": {"summary": "Against 14 measured junctions between families, the barrier for holes missed by 0.38 eV on average and by up to 0.75. Ten have germanium or its tin alloy as one side, six of them from one laboratory, and all ten steps came out too large in size. Only two join a III–V to a II–VI, and both came out about 0.2 eV too small. The other two, with silicon and copper chloride, came out 0.6 eV too small, and silicon-rich layers were left out of these rules after that was seen. Ten were measured on (001), where the offset depends on the interface's make-up, and all were calculated on (110). Barriers for electrons missed by 0.34 on average, their changes were no better than predicting none, and the gaps weren't scored.", "properties": {"barrier for holes": {"bar": "missed, with values 0.38 eV off on average against a bar of 0.34, though its error in a change is 0.17 where predicting no change has 0.49", "least_change_taken_as_resolved": "0.65 eV"}}, "failed": {"barrier for electrons": "an error in a change of 0.34 eV, against a bar of 0.17 and 0.33 for predicting no change"}}, "limits": "The atoms are at rest and the interfaces abrupt. Each layer is taken as coherent and uniform, whether or not it could be grown so. This method's gaps are mostly too small, by up to about 0.3 eV in cubic III–V compounds, 0.5 in cubic II–VI ones and 0.9 in ZnO, so it can close a narrow gap that is really open. Real interfaces between families mix and dope each other, which is left out. Against the centre of the top levels in cells of 256 atoms, in r²SCAN without spin–orbit coupling, an alloy's valence edge was mostly within 0.04 eV, but up to 0.12 too low in alloys of very unlike anions, whose highest, partly localised level lay up to 0.18 above it. The small cell also mixes the valleys, so the conduction edge can lie 0.3 eV above the cell's lowest level, and is then uncertain by about 0.1.", "definition": "A barrier is the step in energy that a carrier meets in passing from the first layer into the second, as the mean of the superlattice's two interfaces. For electrons it is the second layer's conduction edge less the first's, and for holes the first layer's valence edge less the second's.", "barriers_eV": {"HSE06": {"electrons": -0.027, "holes": 1.587}, "HSE06 with spin–orbit coupling": {"electrons": -0.027, "holes": 1.576}}, "alignment_as_calculated": "of type II, with electrons in the second layer and holes in the first, whose edges lie 0.69 eV apart, though its smaller barrier is near enough to zero for the method's error to change the type", "first_layer": {"material": "Ge", "cell": "four atoms", "unstrained_a_by_Vegards_law_A": 5.65, "mean_strain_in_plane_percent": 0.0, "strain_along_growth_axis_percent": -0.0, "mean_tensile_stress_in_plane_GPa": -0.1, "mean_bond_lengths_A": {"Ge–Ge": 2.447}, "band_gap_eV": {"HSE06": 0.812, "HSE06 with spin–orbit coupling": 0.716}, "HSE06_valleys_above_conduction_edge_eV": {"L": [-0.0, -0.0, 0.0, 0.0], "Γ": [0.09], "Δ": [0.24, 0.24, 0.24], "X": [0.44, 0.44, 0.44]}, "r2SCAN_splitting_of_top_two_valence_bands_eV": 0.0, "structure_before_relaxing": {"cell_A": [[3.995, 0.0, 0.0], [0.0, 5.65, 0.0], [0.0, 0.0, 3.995]], "symbols": ["Ge", "Ge", "Ge", "Ge"], "positions_A": [[0.0, 0.0, 0.999], [0.0, 1.412, 2.996], [1.998, 2.825, 2.996], [1.998, 4.238, 0.999]]}, "structure_after_relaxing": {"cell_A": [[3.995, 0.0, 0.0], [0.0, 5.65, 0.0], [0.0, 0.0, 3.995]], "symbols": ["Ge", "Ge", "Ge", "Ge"], "positions_A": [[0.0, 0.0, 0.999], [0.0, 1.412, 2.996], [1.998, 2.825, 2.996], [1.998, 4.238, 0.999]]}}, "second_layer": {"material": "Zn0.875Cd0.125S0.1875Se0.8125", "cell": "one special quasirandom structure of 32 atoms", "unstrained_a_by_Vegards_law_A": 5.655, "mean_strain_in_plane_percent": -0.09, "strain_along_growth_axis_percent": -0.03, "mean_tensile_stress_in_plane_GPa": -0.1, "mean_bond_lengths_A": {"Cd–S": 2.517, "Cd–Se": 2.598, "Zn–S": 2.354, "Zn–Se": 2.448}, "band_gap_eV": {"HSE06": 2.372, "HSE06 with spin–orbit coupling": 2.265}, "HSE06_valleys_above_conduction_edge_eV": {"Γ": [0.0], "L": [1.32, 1.32, 1.31, 1.33], "X": [1.51, 1.5, 1.46], "Δ": [1.63, 1.63, 1.57]}, "splitting_of_top_two_valence_bands_from_its_parents_under_this_strain_eV": 0.006, "small_cells_own_highest_level_above_the_valence_edge_eV": 0.018, "structure_before_relaxing": {"cell_A": [[7.99, 0.0, 0.0], [0.0, 11.3, 0.0], [0.0, 0.0, 8.002]], "symbols": ["Zn", "S", "Zn", "S", "Zn", "Se", "Zn", "Se", "Zn", "S", "Zn", "Se", "Zn", "Se", "Cd", "Se", "Zn", "Se", "Zn", "Se", "Zn", "Se", "Zn", "Se", "Cd", "Se", "Zn", "Se", "Zn", "Se", "Zn", "Se"], "positions_A": [[0.0, 0.0, 1.0], [0.0, 1.412, 3.001], [1.998, 2.825, 3.001], [1.998, 4.238, 1.0], [0.0, 0.0, 5.001], [0.0, 1.412, 7.001], [1.998, 2.825, 7.001], [1.998, 4.238, 5.001], [0.0, 5.65, 1.0], [0.0, 7.062, 3.001], [1.998, 8.475, 3.001], [1.998, 9.888, 1.0], [0.0, 5.65, 5.001], [0.0, 7.062, 7.001], [1.998, 8.475, 7.001], [1.998, 9.888, 5.001], [3.995, 0.0, 1.0], [3.995, 1.412, 3.001], [5.993, 2.825, 3.001], [5.993, 4.238, 1.0], [3.995, 0.0, 5.001], [3.995, 1.412, 7.001], [5.993, 2.825, 7.001], [5.993, 4.238, 5.001], [3.995, 5.65, 1.0], [3.995, 7.062, 3.001], [5.993, 8.475, 3.001], [5.993, 9.888, 1.0], [3.995, 5.65, 5.001], [3.995, 7.062, 7.001], [5.993, 8.475, 7.001], [5.993, 9.888, 5.001]]}, "structure_after_relaxing": {"cell_A": [[7.99, 0.0, 0.0], [0.0, 11.3, 0.0], [0.0, 0.0, 7.995]], "symbols": ["Zn", "S", "Zn", "S", "Zn", "Se", "Zn", "Se", "Zn", "S", "Zn", "Se", "Zn", "Se", "Cd", "Se", "Zn", "Se", "Zn", "Se", "Zn", "Se", "Zn", "Se", "Cd", "Se", "Zn", "Se", "Zn", "Se", "Zn", "Se"], "positions_A": [[-0.023, 0.08, 1.074], [-0.002, 1.425, 3.0], [1.913, 2.794, 2.963], [1.853, 4.128, 1.029], [-0.017, 0.097, 4.923], [0.008, 1.399, 6.993], [1.963, 2.863, 7.043], [1.981, 4.226, 4.977], [0.041, 5.619, 1.089], [0.011, 7.044, 2.99], [1.91, 8.446, 3.01], [1.977, 9.989, 1.124], [-0.007, 5.671, 4.918], [-0.091, 6.939, 7.015], [1.968, 8.522, 6.979], [1.973, 10.017, 4.867], [4.021, 0.019, 1.026], [3.996, 1.465, 2.991], [6.073, 2.745, 3.01], [6.112, 4.127, 1.027], [4.017, 0.042, 4.976], [3.983, 1.436, 7.008], [6.017, 2.813, 6.978], [6.019, 4.206, 4.96], [3.933, 5.547, 1.032], [3.986, 7.151, 3.082], [6.08, 8.437, 3.004], [6.017, 9.89, 1.019], [4.014, 5.598, 4.949], [4.099, 7.04, 6.898], [6.033, 8.509, 6.989], [6.026, 9.916, 4.976]]}}, "superlattice_before_relaxing": {"cell_A": [[7.99, 0.0, 0.0], [0.0, 11.3, 0.0], [0.0, 0.0, 31.971]], "symbols": ["Ge", "Ge", "Ge", "Ge", "Ge", "Ge", "Ge", "Ge", "Ge", "Ge", "Ge", "Ge", "Ge", "Ge", "Ge", "Ge", "Ge", "Ge", "Ge", "Ge", "Ge", "Ge", "Ge", "Ge", "Ge", "Ge", "Ge", "Ge", "Ge", "Ge", "Ge", "Ge", "Ge", "Ge", "Ge", "Ge", "Ge", "Ge", "Ge", "Ge", "Ge", "Ge", "Ge", "Ge", "Ge", "Ge", "Ge", "Ge", "Ge", "Ge", "Ge", "Ge", "Ge", "Ge", "Ge", "Ge", "Ge", "Ge", "Ge", "Ge", "Ge", "Ge", "Ge", "Ge", "Zn", "S", "Zn", "S", "Zn", "Se", "Zn", "Se", "Zn", "S", "Zn", "Se", "Zn", "Se", "Cd", "Se", "Zn", "Se", "Zn", "Se", "Zn", "Se", "Zn", "Se", "Cd", "Se", "Zn", "Se", "Zn", "Se", "Zn", "Se", "Zn", "S", "Zn", "S", "Zn", "Se", "Zn", "Se", "Zn", "S", "Zn", "Se", "Zn", "Se", "Cd", "Se", "Zn", "Se", "Zn", "Se", "Zn", "Se", "Zn", "Se", "Cd", "Se", "Zn", "Se", "Zn", "Se", "Zn", "Se"], "positions_A": [[7.99, 0.0, 0.999], [7.99, 1.412, 2.996], [1.998, 2.825, 2.996], [1.998, 4.238, 0.999], [7.99, 0.0, 4.994], [7.99, 1.412, 6.992], [1.998, 2.825, 6.992], [1.998, 4.238, 4.994], [7.99, 0.0, 8.989], [7.99, 1.412, 10.987], [1.998, 2.825, 10.987], [1.998, 4.238, 8.989], [7.99, 0.0, 12.984], [7.99, 1.412, 14.982], [1.998, 2.825, 14.982], [1.998, 4.238, 12.984], [7.99, 5.65, 0.999], [7.99, 7.062, 2.996], [1.998, 8.475, 2.996], [1.998, 9.888, 0.999], [7.99, 5.65, 4.994], [7.99, 7.062, 6.992], [1.998, 8.475, 6.992], [1.998, 9.888, 4.994], [7.99, 5.65, 8.989], [7.99, 7.062, 10.987], [1.998, 8.475, 10.987], [1.998, 9.888, 8.989], [7.99, 5.65, 12.984], [7.99, 7.062, 14.982], [1.998, 8.475, 14.982], [1.998, 9.888, 12.984], [3.995, 0.0, 0.999], [3.995, 1.412, 2.996], [5.993, 2.825, 2.996], [5.993, 4.238, 0.999], [3.995, 0.0, 4.994], [3.995, 1.412, 6.992], [5.993, 2.825, 6.992], [5.993, 4.238, 4.994], [3.995, 0.0, 8.989], [3.995, 1.412, 10.987], [5.993, 2.825, 10.987], [5.993, 4.238, 8.989], [3.995, 0.0, 12.984], [3.995, 1.412, 14.982], [5.993, 2.825, 14.982], [5.993, 4.238, 12.984], [3.995, 5.65, 0.999], [3.995, 7.062, 2.996], [5.993, 8.475, 2.996], [5.993, 9.888, 0.999], [3.995, 5.65, 4.994], [3.995, 7.062, 6.992], [5.993, 8.475, 6.992], [5.993, 9.888, 4.994], [3.995, 5.65, 8.989], [3.995, 7.062, 10.987], [5.993, 8.475, 10.987], [5.993, 9.888, 8.989], [3.995, 5.65, 12.984], [3.995, 7.062, 14.982], [5.993, 8.475, 14.982], [5.993, 9.888, 12.984], [7.967, 0.08, 17.055], [7.988, 1.425, 18.981], [1.913, 2.794, 18.943], [1.853, 4.128, 17.01], [7.973, 0.097, 20.903], [0.008, 1.399, 22.974], [1.963, 2.863, 23.024], [1.981, 4.226, 20.958], [0.041, 5.619, 17.07], [0.011, 7.044, 18.971], [1.91, 8.446, 18.99], [1.977, 9.989, 17.105], [7.983, 5.671, 20.899], [7.9, 6.939, 22.996], [1.968, 8.522, 22.96], [1.973, 10.017, 20.847], [4.021, 0.019, 17.007], [3.996, 1.465, 18.972], [6.073, 2.745, 18.99], [6.112, 4.127, 17.007], [4.017, 0.042, 20.957], [3.983, 1.436, 22.989], [6.017, 2.813, 22.958], [6.019, 4.206, 20.94], [3.933, 5.547, 17.012], [3.986, 7.151, 19.062], [6.08, 8.437, 18.984], [6.017, 9.89, 17.0], [4.014, 5.598, 20.93], [4.099, 7.04, 22.879], [6.033, 8.509, 22.97], [6.026, 9.916, 20.957], [7.967, 0.08, 25.05], [7.988, 1.425, 26.976], [1.913, 2.794, 26.938], [1.853, 4.128, 25.005], [7.973, 0.097, 28.898], [0.008, 1.399, 30.969], [1.963, 2.863, 31.019], [1.981, 4.226, 28.953], [0.041, 5.619, 25.065], [0.011, 7.044, 26.966], [1.91, 8.446, 26.986], [1.977, 9.989, 25.1], [7.983, 5.671, 28.894], [7.9, 6.939, 30.991], [1.968, 8.522, 30.955], [1.973, 10.017, 28.842], [4.021, 0.019, 25.002], [3.996, 1.465, 26.967], [6.073, 2.745, 26.985], [6.112, 4.127, 25.002], [4.017, 0.042, 28.952], [3.983, 1.436, 30.984], [6.017, 2.813, 30.953], [6.019, 4.206, 28.935], [3.933, 5.547, 25.007], [3.986, 7.151, 27.057], [6.08, 8.437, 26.979], [6.017, 9.89, 24.995], [4.014, 5.598, 28.925], [4.099, 7.04, 30.874], [6.033, 8.509, 30.965], [6.026, 9.916, 28.952]]}, "superlattice_after_relaxing": {"cell_A": [[7.99, 0.0, 0.0], [0.0, 11.3, 0.0], [0.0, 0.0, 31.971]], "symbols": ["Ge", "Ge", "Ge", "Ge", "Ge", "Ge", "Ge", "Ge", "Ge", "Ge", "Ge", "Ge", "Ge", "Ge", "Ge", "Ge", "Ge", "Ge", "Ge", "Ge", "Ge", "Ge", "Ge", "Ge", "Ge", "Ge", "Ge", "Ge", "Ge", "Ge", "Ge", "Ge", "Ge", "Ge", "Ge", "Ge", "Ge", "Ge", "Ge", "Ge", "Ge", "Ge", "Ge", "Ge", "Ge", "Ge", "Ge", "Ge", "Ge", "Ge", "Ge", "Ge", "Ge", "Ge", "Ge", "Ge", "Ge", "Ge", "Ge", "Ge", "Ge", "Ge", "Ge", "Ge", "Zn", "S", "Zn", "S", "Zn", "Se", "Zn", "Se", "Zn", "S", "Zn", "Se", "Zn", "Se", "Cd", "Se", "Zn", "Se", "Zn", "Se", "Zn", "Se", "Zn", "Se", "Cd", "Se", "Zn", "Se", "Zn", "Se", "Zn", "Se", "Zn", "S", "Zn", "S", "Zn", "Se", "Zn", "Se", "Zn", "S", "Zn", "Se", "Zn", "Se", "Cd", "Se", "Zn", "Se", "Zn", "Se", "Zn", "Se", "Zn", "Se", "Cd", "Se", "Zn", "Se", "Zn", "Se", "Zn", "Se"], "positions_A": [[7.968, 0.07, 1.112], [7.982, 1.609, 3.015], [1.997, 3.009, 3.009], [2.004, 4.284, 0.925], [7.993, 0.158, 4.994], [7.99, 1.579, 6.989], [1.996, 2.992, 7.017], [1.997, 4.404, 5.016], [7.989, 0.171, 8.99], [7.987, 1.591, 10.98], [2.001, 2.99, 11.03], [1.998, 4.401, 9.021], [7.991, 0.186, 12.967], [7.988, 1.435, 15.054], [1.974, 2.862, 14.951], [1.999, 4.419, 13.036], [7.979, 5.659, 1.096], [7.99, 7.246, 2.98], [1.998, 8.661, 3.047], [2.003, 10.033, 1.047], [7.995, 5.824, 4.99], [7.993, 7.231, 6.997], [1.996, 8.643, 7.037], [1.997, 10.044, 5.047], [7.989, 5.814, 8.994], [7.988, 7.223, 10.994], [1.999, 8.632, 11.006], [1.995, 10.059, 9.022], [7.989, 5.825, 13.0], [8.01, 7.097, 15.083], [1.974, 8.544, 14.859], [1.992, 10.087, 12.974], [4.021, 0.079, 1.113], [4.006, 1.613, 3.019], [5.996, 3.017, 3.057], [5.99, 4.256, 0.969], [3.992, 0.158, 4.997], [3.995, 1.579, 6.993], [5.993, 2.992, 7.019], [5.993, 4.422, 5.039], [3.995, 0.167, 8.993], [3.998, 1.576, 10.99], [5.988, 2.996, 11.012], [5.991, 4.404, 9.012], [3.993, 0.191, 12.999], [3.99, 1.465, 15.086], [6.006, 2.838, 14.89], [5.99, 4.417, 13.01], [4.01, 5.666, 1.118], [3.997, 7.249, 2.992], [5.994, 8.661, 3.009], [5.991, 9.943, 0.929], [3.991, 5.824, 4.989], [3.992, 7.234, 6.986], [5.993, 8.641, 7.016], [5.994, 10.049, 5.018], [3.995, 5.812, 8.968], [3.995, 7.219, 10.955], [5.989, 8.636, 11.013], [5.994, 10.055, 9.014], [3.996, 5.835, 12.956], [3.985, 7.186, 14.969], [6.024, 8.518, 14.899], [5.998, 10.076, 13.004], [7.988, 0.011, 16.986], [7.992, 1.257, 18.996], [1.915, 2.618, 18.939], [1.862, 4.02, 17.03], [7.97, -0.065, 20.912], [0.009, 1.236, 22.974], [1.964, 2.703, 22.993], [1.979, 4.065, 20.94], [0.076, 5.62, 16.989], [0.012, 6.885, 19.014], [1.918, 8.259, 18.951], [1.981, 9.784, 17.002], [7.985, 5.508, 20.914], [7.903, 6.789, 22.989], [1.971, 8.373, 22.902], [1.975, 9.866, 20.779], [4.002, -0.057, 16.941], [3.993, 1.294, 18.987], [6.073, 2.573, 18.969], [6.11, 4.074, 17.027], [4.019, -0.118, 20.967], [3.982, 1.277, 22.986], [6.018, 2.649, 22.93], [6.021, 4.041, 20.917], [3.912, 5.552, 16.905], [3.991, 6.977, 19.109], [6.077, 8.25, 19.002], [6.014, 9.777, 17.046], [4.012, 5.428, 20.963], [4.096, 6.877, 22.906], [6.029, 8.345, 22.956], [6.024, 9.759, 20.95], [7.968, -0.091, 25.041], [7.988, 1.258, 26.962], [1.911, 2.629, 26.874], [1.855, 3.975, 24.961], [7.972, -0.079, 28.881], [0.001, 1.332, 30.928], [1.993, 2.818, 30.996], [1.973, 4.064, 28.861], [0.036, 5.457, 25.041], [0.009, 6.885, 26.936], [1.908, 8.287, 26.962], [1.98, 9.818, 25.063], [7.978, 5.494, 28.843], [7.893, 6.87, 30.896], [1.996, 8.467, 31.044], [1.968, 9.838, 28.819], [4.019, -0.144, 24.99], [3.992, 1.3, 26.954], [6.07, 2.577, 26.954], [6.106, 3.965, 24.976], [4.016, -0.156, 28.915], [3.997, 1.321, 30.921], [6.0, 2.813, 31.03], [6.02, 4.04, 28.892], [3.934, 5.4, 25.046], [3.988, 6.996, 27.11], [6.081, 8.277, 26.952], [6.013, 9.728, 24.973], [4.01, 5.408, 28.954], [4.096, 6.865, 30.937], [6.001, 8.46, 31.015], [6.025, 9.746, 28.909]]}, "run_times": ["r²SCAN+rVV10 relaxation of a strained layer in VASP, 2 runs (4 to 32 atoms): 65 to 1,926 s each on 16 vCPUs (AMD EPYC, Intel Xeon).", "r²SCAN and HSE06 levels of a strained layer in VASP, 2 runs (4 to 32 atoms): 246 to 2,007 s each on 16 vCPUs (AMD EPYC, Intel Xeon).", "r²SCAN levels of a strained layer, without and with spin–orbit coupling, in VASP, 2 runs (4 to 32 atoms): 62 to 961 s each on 16 vCPUs (AMD EPYC, Intel Xeon).", "r²SCAN relaxation of the superlattice in VASP, 2 runs (128 atoms): 2,223 to 4,230 s each on 60 vCPUs (AMD EPYC)."]}